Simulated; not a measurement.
{"formula": "La2Pt4SnGe3", "space_group": "P-4m2", "property": "orbital make-up of the electronic states", "method": {"name": "r²SCAN, with Löwdin's projections of the states", "program": "our DFT code", "known_error": "In our tests on 61 crystals, our DFT code and VASP agreed within 0.05 eV on a centre and 1 point on a share nine times in ten, but another choice of orbitals often changes a share by 10 to 60% of itself, and typically moves a centre by 0.1 eV, or by 0.3 for an early metal's d and 0.7 for a metal's p."}, "notes": ["Our DFT code projects the states on free atoms' orbitals, made orthogonal by Löwdin's method, and our own script averages over energy, so counts and shares are approximate.", "A shell's centre is the mean energy of the middle 80% of its filled states, over all its element's atoms, and its marks are the means around their 10% and 90% points. Its count includes its share of the bonds, so a formally empty shell has one too.", "Energies are from the Fermi level, and states are counted down to −12 eV, or −17 for La 5d, Sn 5s, Sn 5p, Ge 4s and Ge 4p. A shell may have gaps between its marks, so its centre is a mean and needn't be a level. Weight in a distant band can pull a mark far out, and the centre too.", "Densities of states are of both spins, and are converged to about 5%, except beside narrow peaks and in dips. Those at the Fermi level are averaged over about 0.1 eV, so beside a steep edge they take in its tail.", "The rest of the states lies in shells that aren't named, such as most elements' outer s, or in no orbital, as between the atoms. Most metals' empty p shells aren't projected on, so their neighbours' counts and shares take in part of that weight.", "The d shell of La is wide enough to take in part of the neighbours' states, so its weight in the filled states and at the Fermi level can be too high.", "The f shell of La is empty in the free atom, so its count is mixed in from other states, and its weight in the filled states and at the Fermi level depends much on the projection.", "These states are calculated without spin–orbit coupling, which would split Pt 5d and Sn 5p."], "structure": {"cell": {"a": 4.435, "c": 10.312}, "sites": [["La", "2g", 0, 0.5, 0.2425], ["Pt", "1a", 0, 0, 0], ["Pt", "1b", 0.5, 0.5, 0], ["Pt", "2g", 0, 0.5, 0.6377], ["Sn", "1c", 0.5, 0.5, 0.5], ["Ge", "1d", 0, 0, 0.5], ["Ge", "2g", 0, 0.5, 0.8769]], "relaxed_in": "r²SCAN", "starting_structure": "a calculated one from the Alexandria database"}, "values": {"filled_shells": {"La 5d": {"electrons_per_atom": 2.1, "centre_eV": -2.77, "lower_mark_eV": -7.9, "upper_mark_eV": -0.3}, "La 4f": {"electrons_per_atom": 0.2, "centre_eV": -2.19, "lower_mark_eV": -5.3, "upper_mark_eV": -0.2}, "Pt 5d": {"electrons_per_atom": 9.0, "centre_eV": -3.78, "lower_mark_eV": -5.5, "upper_mark_eV": -1.9}, "Sn 5s": {"electrons_per_atom": 1.3, "centre_eV": -8.02, "lower_mark_eV": -10.7, "upper_mark_eV": -2.2}, "Sn 5p": {"electrons_per_atom": 2.6, "centre_eV": -3.71, "lower_mark_eV": -7.8, "upper_mark_eV": -0.7}, "Ge 4s": {"electrons_per_atom": 1.4, "centre_eV": -9.16, "lower_mark_eV": -10.7, "upper_mark_eV": -2.8}, "Ge 4p": {"electrons_per_atom": 2.8, "centre_eV": -3.78, "lower_mark_eV": -6.3, "upper_mark_eV": -0.7}}, "states_at_the_fermi_level_per_eV_per_atom": 0.6, "mean_states_per_eV_per_atom_in_ranges_from_the_fermi_level": {"−1.5 to 0 eV": 0.52, "−0.3 to 0 eV": 0.51, "0 to 0.3 eV": 0.53, "0 to 1.5 eV": 0.4}, "shares_at_the_fermi_level_percent": {"La 5d": 28, "Pt 5d": 26, "Ge 4p": 24, "Sn 5p": 6, "La 4f": 4, "Ge 4s": 4, "Sn 5s": 2, "the rest": 7}, "states_at_the_fermi_level_per_eV_per_atom_of_its_element": {"La 5d": 0.84, "La 4f": 0.12, "Pt 5d": 0.39, "Sn 5s": 0.094, "Sn 5p": 0.34, "Ge 4s": 0.077, "Ge 4p": 0.48}}, "ground_state": {"method": "r²SCAN", "program": "our DFT code", "energy_above_hull_meV_per_atom": 35, "magnetic_order": "none"}, "notes_on_the_results": {"notes": ["Within 1.5 eV of the Fermi level the density of states, per eV and atom and averaged over about 0.1 eV, is highest (0.68) at −0.75 eV. Within 1.5 eV of the Fermi level it is lowest (0.22) at the upper end of that range."]}, "run_times": {"this_property": ["Our DFT code, r²SCAN single point with density of states (10 atoms, 256 k-points, 1,575-point k-mesh for the density of states): 37 s on 16 vCPUs (AMD EPYC)."]}}